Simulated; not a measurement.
{"formula": "CrGeVO6", "space_group": "P4_2nm", "property": "altermagnetism and spin splitting", "method": {"name": "r²SCAN+U (U = 1 eV on Cr and 1 eV on V)", "program": "dft", "known_error": "Its classing of a given order agreed with a second analysis for all 137 antiferromagnets in our tests, so it is as sure as the calculated order and structure."}, "notes": ["The remaining notes are on the crystal's structure and ground state.", "In our tests on oxides, the gap in r²SCAN with a U missed measured ones by 0.5 eV on average, and was about as often too wide as too narrow.", "r²SCAN+U can choose the wrong magnetic order, or give one to a crystal that really has none."], "caution": "Some of these results are doubtful; see the notes after them.", "structure": {"cell": {"a": 4.488, "c": 8.626}, "sites": [["Cr", "2a", 0, 0, 0], ["Ge", "2a", 0, 0, 0.3323], ["V", "2a", 0, 0, 0.672], ["O", "4c", 0.1883, 0.1883, 0.4992], ["O", "4c", 0.1975, 0.1975, 0.1714], ["O", "4c", 0.1994, 0.1994, 0.8222]], "relaxed_in": "r²SCAN+U (U = 1 eV on Cr and 1 eV on V)", "starting_structure": "a calculated one from the Alexandria database"}, "values": {"is_altermagnet": false, "largest_spin_moment_within_a_sphere_μB": 2.33, "best_other_order_less_best_altermagnet_meV_per_magnetic_atom": -0.6}, "ground_state": {"method": "r²SCAN+U", "program": "dft", "energy_above_hull_meV_per_atom": 58, "magnetic_order": "antiferromagnetic"}, "notes_on_the_results": {"notes": ["In the calculated order, spins are opposed in all of the Cr–Cr pairs at 4.49 Å and in half at 5.35 Å. The real crystal's pattern can be another.", "It isn't an altermagnet, since a translation takes one spin's atoms to the other's, which makes the two spins' bands the same at every k-point. Of the orders that were searched, the best altermagnet lies within 1 meV per Cr of it, which is too close to rank."]}}